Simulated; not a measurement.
{"series": "Ions by the loss of Br from MClBr2, in the gas", "what_changes": "the central atom, M", "about": "These values are gathered from the members' own records, and the series may have further members that aren't given here. A pair of members is compared in the methods that have both. The methods disagree on it if two put it in opposite orders, each by more than any stated margin, and it's otherwise too close to tell if one is within that margin. Signs are counted likewise. A percentage is null where the mean size is within the margin. Agreement between methods doesn't show that they're right.", "quantities": [{"quantity": "the threshold at 0 K of dissociative attachment, with the electron on what is lost, in eV", "methods_and_checks": ["A threshold is the least energy that an electron has to bring for the parts at rest, with no barrier or resonance calculated, and a negative one means that the step gives out energy. Single points in PySCF, in a triple-zeta basis with diffuse functions (quadruple zeta for CCSD(T)), on ωB97X-D3(BJ) structures, with a shared spin–orbit shift and, unless the value is vertical, zero-point energy. A member may never have been made. Each ion has the lowest form that any start reached. Other isomers weren't searched for, and may lie lower. Thresholds of attachment aren't checked against measurements."], "members": [{"member": "e⁻ + TiClBr2 → TiClBr + Br⁻", "ωB97M-V": 0.36, "PBE0-D3(BJ)": 0.52, "r²SCAN-D4": 0.71, "B2GP-PLYP-D3(BJ)": 0.59, "CCSD(T)": 0.59}, {"member": "e⁻ + ZrClBr2 → ZrClBr + Br⁻", "ωB97M-V": 1.27, "PBE0-D3(BJ)": 1.29, "r²SCAN-D4": 1.31, "B2GP-PLYP-D3(BJ)": 1.41, "CCSD(T)": 1.33}, {"member": "e⁻ + HfClBr2 → HfClBr + Br⁻", "note": "In ωB97M-V, HfClBr is a mixture of spins (⟨S²⟩ is 0.17, against 0.00 for a pure singlet), and no energy is corrected for that.", "ωB97M-V": 1.04, "PBE0-D3(BJ)": 1.3, "r²SCAN-D4": 1.42, "B2GP-PLYP-D3(BJ)": 1.33, "CCSD(T)": 1.15}, {"member": "e⁻ + TaClBr2 → TaClBr + Br⁻", "note": "The methods disagree on the spin of TaClBr2: the singlet is lower in ωB97M-V, by up to 0.02 eV. The relaxed TaClBr2 is taken as the triplet in every method. The methods disagree on the spin of TaClBr: the doublet is lower in ωB97M-V, by up to 0.02 eV. The relaxed TaClBr is taken as the quartet in every method.", "ωB97M-V": 0.82, "PBE0-D3(BJ)": 0.81, "r²SCAN-D4": 0.84, "B2GP-PLYP-D3(BJ)": 0.9, "CCSD(T)": 0.73}, {"member": "e⁻ + MoClBr2 → MoClBr + Br⁻", "ωB97M-V": -0.03, "PBE0-D3(BJ)": 0.08, "r²SCAN-D4": 0.12, "B2GP-PLYP-D3(BJ)": 0.19, "CCSD(T)": 0.04}, {"member": "e⁻ + WClBr2 → WClBr + Br⁻", "note": "The triplet of WClBr lies too close to its quintet to be sure of its spin.", "ωB97M-V": 0.5, "PBE0-D3(BJ)": 0.56, "r²SCAN-D4": 0.57, "B2GP-PLYP-D3(BJ)": 0.69, "CCSD(T)": 0.48}, {"member": "e⁻ + RuClBr2 → RuClBr + Br⁻", "ωB97M-V": -1.48, "PBE0-D3(BJ)": -1.25, "r²SCAN-D4": -0.96, "B2GP-PLYP-D3(BJ)": -1.18, "CCSD(T)": -1.35}, {"member": "e⁻ + CoClBr2 → CoClBr + Br⁻", "ωB97M-V": -2.23, "PBE0-D3(BJ)": -1.81, "r²SCAN-D4": -1.26, "B2GP-PLYP-D3(BJ)": -2.01, "CCSD(T)": -1.94}, {"member": "e⁻ + RhClBr2 → RhClBr + Br⁻", "note": "The methods disagree on the spin of RhClBr2: the triplet is lower in PBE0-D3(BJ) and r²SCAN-D4, by up to 0.22 eV. The relaxed RhClBr2 is taken as the singlet in every method. The methods disagree on the spin of RhClBr2: the quintet is lower in r²SCAN-D4, by up to 0.05 eV. The relaxed RhClBr2 is taken as the singlet in every method.", "ωB97M-V": -1.73, "PBE0-D3(BJ)": -1.6, "r²SCAN-D4": -1.37, "B2GP-PLYP-D3(BJ)": -1.21, "CCSD(T)": -1.5}, {"member": "e⁻ + IrClBr2 → IrClBr + Br⁻", "ωB97M-V": -1.42, "PBE0-D3(BJ)": -1.11, "r²SCAN-D4": -1.02, "B2GP-PLYP-D3(BJ)": -1.09, "CCSD(T)": -1.27}, {"member": "e⁻ + BClBr2 → BClBr + Br⁻", "ωB97M-V": 1.03, "PBE0-D3(BJ)": 0.95, "r²SCAN-D4": 0.82, "B2GP-PLYP-D3(BJ)": 0.97, "CCSD(T)": 0.95}, {"member": "e⁻ + AlClBr2 → AlClBr + Br⁻", "ωB97M-V": 0.97, "PBE0-D3(BJ)": 0.85, "r²SCAN-D4": 0.83, "B2GP-PLYP-D3(BJ)": 0.93, "CCSD(T)": 0.96}, {"member": "e⁻ + GaClBr2 → GaClBr + Br⁻", "ωB97M-V": 0.2, "PBE0-D3(BJ)": 0.22, "r²SCAN-D4": 0.17, "B2GP-PLYP-D3(BJ)": 0.28, "CCSD(T)": 0.28}, {"member": "e⁻ + InClBr2 → InClBr + Br⁻", "ωB97M-V": -0.12, "PBE0-D3(BJ)": -0.14, "r²SCAN-D4": -0.19, "B2GP-PLYP-D3(BJ)": -0.1, "CCSD(T)": -0.1}, {"member": "e⁻ + CClBr2 → CClBr + Br⁻", "ωB97M-V": -1.06, "PBE0-D3(BJ)": -0.77, "r²SCAN-D4": -0.87, "B2GP-PLYP-D3(BJ)": -0.92, "CCSD(T)": -1.1}, {"member": "e⁻ + SiClBr2 → SiClBr + Br⁻", "ωB97M-V": -1.26, "PBE0-D3(BJ)": -0.92, "r²SCAN-D4": -0.85, "B2GP-PLYP-D3(BJ)": -1.05, "CCSD(T)": -1.17}, {"member": "e⁻ + GeClBr2 → GeClBr + Br⁻", "ωB97M-V": -1.91, "PBE0-D3(BJ)": -1.7, "r²SCAN-D4": -1.67, "B2GP-PLYP-D3(BJ)": -1.79, "CCSD(T)": -1.89}, {"member": "e⁻ + SnClBr2 → SnClBr + Br⁻", "ωB97M-V": -1.91, "PBE0-D3(BJ)": -1.77, "r²SCAN-D4": -1.74, "B2GP-PLYP-D3(BJ)": -1.9, "CCSD(T)": -1.95}, {"member": "e⁻ + NClBr2 → NClBr + Br⁻", "ωB97M-V": -2.2, "PBE0-D3(BJ)": -2.26, "r²SCAN-D4": -2.37, "B2GP-PLYP-D3(BJ)": -2.15, "CCSD(T)": -2.15}, {"member": "e⁻ + PClBr2 → PClBr + Br⁻", "ωB97M-V": -0.67, "PBE0-D3(BJ)": -0.67, "r²SCAN-D4": -0.73, "B2GP-PLYP-D3(BJ)": -0.69, "CCSD(T)": -0.73}, {"member": "e⁻ + AsClBr2 → AsClBr + Br⁻", "ωB97M-V": -0.77, "PBE0-D3(BJ)": -0.67, "r²SCAN-D4": -0.72, "B2GP-PLYP-D3(BJ)": -0.69, "CCSD(T)": -0.76}, {"member": "e⁻ + SbClBr2 → SbClBr + Br⁻", "ωB97M-V": -0.57, "PBE0-D3(BJ)": -0.47, "r²SCAN-D4": -0.5, "B2GP-PLYP-D3(BJ)": -0.47, "CCSD(T)": -0.52}], "agreement": {"margin": 0.05, "all methods": {"on_each_member's_sign": {"agree": 21, "disagree": 0, "too_close_to_tell": 1}, "on_each_pair's_order": {"agree": 214, "disagree": 6, "too_close_to_tell": 11}}, "PBE0-D3(BJ) against ωB97M-V": {"on_each_member's_sign": {"agree": 21, "disagree": 0, "too_close_to_tell": 1}, "on_each_pair's_order": {"agree": 223, "disagree": 0, "too_close_to_tell": 8}, "mean_difference": 0.119, "mean_absolute_difference_as_percent_of_the_mean_size": 13.5, "mean_absolute_difference_in_changes_between_members_as_percent_of_their_mean_size": 12.5}, "r²SCAN-D4 against ωB97M-V": {"on_each_member's_sign": {"agree": 21, "disagree": 0, "too_close_to_tell": 1}, "on_each_pair's_order": {"agree": 216, "disagree": 6, "too_close_to_tell": 9}, "mean_difference": 0.169, "mean_absolute_difference_as_percent_of_the_mean_size": 21.5, "mean_absolute_difference_in_changes_between_members_as_percent_of_their_mean_size": 22.0}, "B2GP-PLYP-D3(BJ) against ωB97M-V": {"on_each_member's_sign": {"agree": 21, "disagree": 0, "too_close_to_tell": 1}, "on_each_pair's_order": {"agree": 223, "disagree": 0, "too_close_to_tell": 8}, "mean_difference": 0.146, "mean_absolute_difference_as_percent_of_the_mean_size": 14.6, "mean_absolute_difference_in_changes_between_members_as_percent_of_their_mean_size": 11.5}, "CCSD(T) against ωB97M-V": {"on_each_member's_sign": {"agree": 21, "disagree": 0, "too_close_to_tell": 1}, "on_each_pair's_order": {"agree": 223, "disagree": 1, "too_close_to_tell": 7}, "mean_difference": 0.0568, "mean_absolute_difference_as_percent_of_the_mean_size": 8.2, "mean_absolute_difference_in_changes_between_members_as_percent_of_their_mean_size": 8.5}}}, {"quantity": "the threshold at 0 K of dissociative ionisation, in eV", "methods_and_checks": ["A threshold is the least energy that an electron has to bring for the parts at rest, with no barrier or resonance calculated, and a negative one means that the step gives out energy. Single points in PySCF, in a triple-zeta basis with diffuse functions (quadruple zeta for CCSD(T)), on ωB97X-D3(BJ) structures, with a shared spin–orbit shift and, unless the value is vertical, zero-point energy. A member may never have been made. Each ion has the lowest form that any start reached. Other isomers weren't searched for, and may lie lower. The check that follows covers only the members that are marked as within it. On 16 measured thresholds of dissociative ionisation (of halomethanes, three hydrides and three carbonyls), ωB97M-V is off by a mean of 0.25 eV (2.1%), which passes the limit of 3% that was set beforehand, as do its trends."], "members": [{"member": "e⁻ + TiClBr2 → TiClBr⁺ + Br + 2 e⁻", "ωB97M-V": 11.71, "PBE0-D3(BJ)": 11.8, "r²SCAN-D4": 11.9, "B2GP-PLYP-D3(BJ)": 11.85, "CCSD(T)": 11.89}, {"member": "e⁻ + ZrClBr2 → ZrClBr⁺ + Br + 2 e⁻", "ωB97M-V": 11.67, "PBE0-D3(BJ)": 11.72, "r²SCAN-D4": 11.78, "B2GP-PLYP-D3(BJ)": 11.82, "CCSD(T)": 11.8}, {"member": "e⁻ + HfClBr2 → HfClBr⁺ + Br + 2 e⁻", "ωB97M-V": 11.89, "PBE0-D3(BJ)": 11.91, "r²SCAN-D4": 12.03, "B2GP-PLYP-D3(BJ)": 11.95, "CCSD(T)": 11.97}, {"member": "e⁻ + TaClBr2 → TaClBr⁺ + Br + 2 e⁻", "note": "The methods disagree on the spin of TaClBr2: the singlet is lower in ωB97M-V, by up to 0.02 eV. The relaxed TaClBr2 is taken as the triplet in every method.", "ωB97M-V": 11.69, "PBE0-D3(BJ)": 11.74, "r²SCAN-D4": 11.77, "B2GP-PLYP-D3(BJ)": 11.74, "CCSD(T)": 11.73}, {"member": "e⁻ + MoClBr2 → MoClBr⁺ + Br + 2 e⁻", "ωB97M-V": 11.82, "PBE0-D3(BJ)": 11.86, "r²SCAN-D4": 11.85, "B2GP-PLYP-D3(BJ)": 11.86, "CCSD(T)": 11.82}, {"member": "e⁻ + WClBr2 → WClBr⁺ + Br + 2 e⁻", "ωB97M-V": 11.72, "PBE0-D3(BJ)": 11.75, "r²SCAN-D4": 11.73, "B2GP-PLYP-D3(BJ)": 11.75, "CCSD(T)": 11.65}, {"member": "e⁻ + RuClBr2 → RuClBr⁺ + Br + 2 e⁻", "ωB97M-V": 11.34, "PBE0-D3(BJ)": 11.46, "r²SCAN-D4": 11.59, "B2GP-PLYP-D3(BJ)": 11.47, "CCSD(T)": 11.47}, {"member": "e⁻ + CoClBr2 → CoClBr⁺ + Br + 2 e⁻", "ωB97M-V": 11.61, "PBE0-D3(BJ)": 11.62, "r²SCAN-D4": 11.79, "B2GP-PLYP-D3(BJ)": 11.94, "CCSD(T)": 11.84}, {"member": "e⁻ + RhClBr2 → RhClBr⁺ + Br + 2 e⁻", "note": "The methods disagree on the spin of RhClBr2: the triplet is lower in PBE0-D3(BJ) and r²SCAN-D4, by up to 0.22 eV. The relaxed RhClBr2 is taken as the singlet in every method. The methods disagree on the spin of RhClBr2: the quintet is lower in r²SCAN-D4, by up to 0.05 eV. The relaxed RhClBr2 is taken as the singlet in every method. Its own record has more doubts.", "ωB97M-V": 11.46, "PBE0-D3(BJ)": 11.47, "r²SCAN-D4": 11.57, "B2GP-PLYP-D3(BJ)": 11.78, "CCSD(T)": 11.55}, {"member": "e⁻ + IrClBr2 → IrClBr⁺ + Br + 2 e⁻", "note": "The triplet of IrClBr⁺ lies too close to its quintet to be sure of its spin.", "ωB97M-V": 11.72, "PBE0-D3(BJ)": 11.74, "r²SCAN-D4": 11.84, "B2GP-PLYP-D3(BJ)": 11.82, "CCSD(T)": 11.79}, {"member": "e⁻ + BClBr2 → BClBr⁺ + Br + 2 e⁻", "ωB97M-V": 11.36, "PBE0-D3(BJ)": 11.53, "r²SCAN-D4": 11.5, "B2GP-PLYP-D3(BJ)": 11.38, "CCSD(T)": 11.43}, {"member": "e⁻ + AlClBr2 → AlClBr⁺ + Br + 2 e⁻", "ωB97M-V": 11.8, "PBE0-D3(BJ)": 11.9, "r²SCAN-D4": 11.97, "B2GP-PLYP-D3(BJ)": 11.83, "CCSD(T)": 11.9}, {"member": "e⁻ + GaClBr2 → GaClBr⁺ + Br + 2 e⁻", "ωB97M-V": 11.4, "PBE0-D3(BJ)": 11.49, "r²SCAN-D4": 11.6, "B2GP-PLYP-D3(BJ)": 11.45, "CCSD(T)": 11.49}, {"member": "e⁻ + InClBr2 → InClBr⁺ + Br + 2 e⁻", "ωB97M-V": 11.05, "PBE0-D3(BJ)": 11.1, "r²SCAN-D4": 11.21, "B2GP-PLYP-D3(BJ)": 11.09, "CCSD(T)": 11.13}, {"member": "e⁻ + CClBr2 → CClBr⁺ + Br + 2 e⁻", "ωB97M-V": 11.15, "PBE0-D3(BJ)": 11.28, "r²SCAN-D4": 11.19, "B2GP-PLYP-D3(BJ)": 11.14, "CCSD(T)": 11.19}, {"member": "e⁻ + SiClBr2 → SiClBr⁺ + Br + 2 e⁻", "ωB97M-V": 11.41, "PBE0-D3(BJ)": 11.62, "r²SCAN-D4": 11.64, "B2GP-PLYP-D3(BJ)": 11.5, "CCSD(T)": 11.52}, {"member": "e⁻ + GeClBr2 → GeClBr⁺ + Br + 2 e⁻", "ωB97M-V": 11.18, "PBE0-D3(BJ)": 11.33, "r²SCAN-D4": 11.39, "B2GP-PLYP-D3(BJ)": 11.26, "CCSD(T)": 11.26}, {"member": "e⁻ + SnClBr2 → SnClBr⁺ + Br + 2 e⁻", "ωB97M-V": 11.02, "PBE0-D3(BJ)": 11.09, "r²SCAN-D4": 11.17, "B2GP-PLYP-D3(BJ)": 11.05, "CCSD(T)": 11.06}, {"member": "e⁻ + NClBr2 → NClBr⁺ + Br + 2 e⁻", "ωB97M-V": 10.82, "PBE0-D3(BJ)": 10.86, "r²SCAN-D4": 10.77, "B2GP-PLYP-D3(BJ)": 10.82, "CCSD(T)": 10.86}, {"member": "e⁻ + AsClBr2 → AsClBr⁺ + Br + 2 e⁻", "ωB97M-V": 10.97, "PBE0-D3(BJ)": 11.12, "r²SCAN-D4": 11.14, "B2GP-PLYP-D3(BJ)": 11.01, "CCSD(T)": 10.99}, {"member": "e⁻ + SbClBr2 → SbClBr⁺ + Br + 2 e⁻", "ωB97M-V": 10.9, "PBE0-D3(BJ)": 11.01, "r²SCAN-D4": 11.03, "B2GP-PLYP-D3(BJ)": 10.93, "CCSD(T)": 10.91}], "agreement": {"margin": 0.05, "all methods": {"on_each_member's_sign": {"agree": 21, "disagree": 0}, "on_each_pair's_order": {"agree": 159, "disagree": 11, "too_close_to_tell": 40}}, "PBE0-D3(BJ) against ωB97M-V": {"on_each_member's_sign": {"agree": 21, "disagree": 0}, "on_each_pair's_order": {"agree": 183, "disagree": 1, "too_close_to_tell": 26}, "mean_difference": 0.0814, "mean_absolute_difference_as_percent_of_the_mean_size": 0.7, "mean_absolute_difference_in_changes_between_members_as_percent_of_their_mean_size": 17.0}, "r²SCAN-D4 against ωB97M-V": {"on_each_member's_sign": {"agree": 21, "disagree": 0}, "on_each_pair's_order": {"agree": 178, "disagree": 1, "too_close_to_tell": 31}, "mean_difference": 0.132, "mean_absolute_difference_as_percent_of_the_mean_size": 1.2, "mean_absolute_difference_in_changes_between_members_as_percent_of_their_mean_size": 22.0}, "B2GP-PLYP-D3(BJ) against ωB97M-V": {"on_each_member's_sign": {"agree": 21, "disagree": 0}, "on_each_pair's_order": {"agree": 169, "disagree": 7, "too_close_to_tell": 34}, "mean_difference": 0.0833, "mean_absolute_difference_as_percent_of_the_mean_size": 0.7, "mean_absolute_difference_in_changes_between_members_as_percent_of_their_mean_size": 23.1}, "CCSD(T) against ωB97M-V": {"on_each_member's_sign": {"agree": 21, "disagree": 0}, "on_each_pair's_order": {"agree": 178, "disagree": 3, "too_close_to_tell": 29}, "mean_difference": 0.0743, "mean_absolute_difference_as_percent_of_the_mean_size": 0.7, "mean_absolute_difference_in_changes_between_members_as_percent_of_their_mean_size": 18.2}}}, {"quantity": "the threshold at 0 K of dissociative attachment, with the electron on what remains, in eV", "methods_and_checks": ["A threshold is the least energy that an electron has to bring for the parts at rest, with no barrier or resonance calculated, and a negative one means that the step gives out energy. Single points in PySCF, in a triple-zeta basis with diffuse functions (quadruple zeta for CCSD(T)), on ωB97X-D3(BJ) structures, with a shared spin–orbit shift and, unless the value is vertical, zero-point energy. A member may never have been made. Each ion has the lowest form that any start reached. Other isomers weren't searched for, and may lie lower. Thresholds of attachment aren't checked against measurements."], "members": [{"member": "e⁻ + TiClBr2 → TiClBr⁻ + Br", "note": "The methods disagree on the spin of TiClBr⁻: in CCSD(T) the doublet, at the neutral's structure, is 0.15 eV below the relaxed quartet that is given, in electronic energy. The methods disagree on the spin of TiClBr⁻: the doublet is lower in ωB97M-V, by up to 0.13 eV. The relaxed TiClBr⁻ is taken as the quartet in every method. ωB97M-V is 0.35 eV from CCSD(T) for this value, so the main value is unsure.", "ωB97M-V": 2.27, "PBE0-D3(BJ)": 2.37, "r²SCAN-D4": 2.58, "B2GP-PLYP-D3(BJ)": 2.55, "CCSD(T)": 2.62}, {"member": "e⁻ + ZrClBr2 → ZrClBr⁻ + Br", "note": "The methods disagree on the spin of ZrClBr⁻: the quartet is lower in PBE0-D3(BJ), by up to 0.02 eV. The relaxed ZrClBr⁻ is taken as the doublet in every method.", "ωB97M-V": 2.9, "PBE0-D3(BJ)": 3.25, "r²SCAN-D4": 3.26, "B2GP-PLYP-D3(BJ)": 3.15, "CCSD(T)": 2.97}, {"member": "e⁻ + HfClBr2 → HfClBr⁻ + Br", "ωB97M-V": 2.97, "PBE0-D3(BJ)": 3.25, "r²SCAN-D4": 3.47, "B2GP-PLYP-D3(BJ)": 3.17, "CCSD(T)": 3.02}, {"member": "e⁻ + TaClBr2 → TaClBr⁻ + Br", "note": "The methods disagree on the spin of TaClBr2: the singlet is lower in ωB97M-V, by up to 0.02 eV. The relaxed TaClBr2 is taken as the triplet in every method. The methods disagree on the spin of TaClBr⁻: the singlet is lower in r²SCAN-D4, by up to 0.09 eV. The relaxed TaClBr⁻ is taken as the triplet in every method.", "ωB97M-V": 2.31, "PBE0-D3(BJ)": 2.7, "r²SCAN-D4": 2.93, "B2GP-PLYP-D3(BJ)": 2.55, "CCSD(T)": 2.36}, {"member": "e⁻ + MoClBr2 → MoClBr⁻ + Br", "ωB97M-V": 0.73, "PBE0-D3(BJ)": 0.85, "r²SCAN-D4": 1.0, "B2GP-PLYP-D3(BJ)": 0.96, "CCSD(T)": 0.73}, {"member": "e⁻ + WClBr2 → WClBr⁻ + Br", "note": "The quartet of WClBr⁻ lies too close to its sextet to be sure of its spin.", "ωB97M-V": 1.85, "PBE0-D3(BJ)": 1.88, "r²SCAN-D4": 2.01, "B2GP-PLYP-D3(BJ)": 2.07, "CCSD(T)": 1.77}, {"member": "e⁻ + RuClBr2 → RuClBr⁻ + Br", "ωB97M-V": -1.07, "PBE0-D3(BJ)": -0.52, "r²SCAN-D4": -0.16, "B2GP-PLYP-D3(BJ)": -0.69, "CCSD(T)": -0.81}, {"member": "e⁻ + CoClBr2 → CoClBr⁻ + Br", "note": "ωB97M-V is 0.37 eV from CCSD(T) for this value, so the main value is unsure.", "ωB97M-V": -1.6, "PBE0-D3(BJ)": -1.03, "r²SCAN-D4": -0.5, "B2GP-PLYP-D3(BJ)": -1.58, "CCSD(T)": -1.24}, {"member": "e⁻ + RhClBr2 → RhClBr⁻ + Br", "note": "The methods disagree on the spin of RhClBr2: the triplet is lower in PBE0-D3(BJ) and r²SCAN-D4, by up to 0.22 eV. The relaxed RhClBr2 is taken as the singlet in every method. The methods disagree on the spin of RhClBr2: the quintet is lower in r²SCAN-D4, by up to 0.05 eV. The relaxed RhClBr2 is taken as the singlet in every method.", "ωB97M-V": -1.97, "PBE0-D3(BJ)": -1.58, "r²SCAN-D4": -1.27, "B2GP-PLYP-D3(BJ)": -1.5, "CCSD(T)": -1.71}, {"member": "e⁻ + IrClBr2 → IrClBr⁻ + Br", "ωB97M-V": -1.3, "PBE0-D3(BJ)": -0.84, "r²SCAN-D4": -0.62, "B2GP-PLYP-D3(BJ)": -0.97, "CCSD(T)": -1.13}, {"member": "e⁻ + BClBr2 → BClBr⁻ + Br", "ωB97M-V": 2.69, "PBE0-D3(BJ)": 2.89, "r²SCAN-D4": 2.89, "B2GP-PLYP-D3(BJ)": 2.83, "CCSD(T)": 2.62}, {"member": "e⁻ + AlClBr2 → AlClBr⁻ + Br", "ωB97M-V": 1.69, "PBE0-D3(BJ)": 1.81, "r²SCAN-D4": 1.99, "B2GP-PLYP-D3(BJ)": 1.84, "CCSD(T)": 1.79}, {"member": "e⁻ + GaClBr2 → GaClBr⁻ + Br", "ωB97M-V": 0.29, "PBE0-D3(BJ)": 0.47, "r²SCAN-D4": 0.53, "B2GP-PLYP-D3(BJ)": 0.46, "CCSD(T)": 0.41}, {"member": "e⁻ + InClBr2 → InClBr⁻ + Br", "ωB97M-V": -0.19, "PBE0-D3(BJ)": -0.09, "r²SCAN-D4": -0.06, "B2GP-PLYP-D3(BJ)": -0.2, "CCSD(T)": -0.2}, {"member": "e⁻ + CClBr2 → CClBr⁻ + Br", "ωB97M-V": 0.46, "PBE0-D3(BJ)": 0.63, "r²SCAN-D4": 0.52, "B2GP-PLYP-D3(BJ)": 0.51, "CCSD(T)": 0.42}, {"member": "e⁻ + SiClBr2 → SiClBr⁻ + Br", "ωB97M-V": 0.75, "PBE0-D3(BJ)": 0.92, "r²SCAN-D4": 1.01, "B2GP-PLYP-D3(BJ)": 0.88, "CCSD(T)": 0.77}, {"member": "e⁻ + GeClBr2 → GeClBr⁻ + Br", "ωB97M-V": -0.2, "PBE0-D3(BJ)": -0.01, "r²SCAN-D4": 0.05, "B2GP-PLYP-D3(BJ)": -0.06, "CCSD(T)": -0.17}, {"member": "e⁻ + SnClBr2 → SnClBr⁻ + Br", "ωB97M-V": -0.34, "PBE0-D3(BJ)": -0.18, "r²SCAN-D4": -0.12, "B2GP-PLYP-D3(BJ)": -0.29, "CCSD(T)": -0.34}, {"member": "e⁻ + NClBr2 → NClBr⁻ (as loosely held pieces) + Br", "note": "NClBr⁻ has 1 stretched or broken N–Br bond (4.78 Å). Without the long bond, its pieces are NCl (Hirshfeld charge -0.11) and Br (Hirshfeld charge -0.89). So this value isn't comparable with an intact ion's.", "ωB97M-V": -1.25, "PBE0-D3(BJ)": -1.21, "r²SCAN-D4": -1.32, "B2GP-PLYP-D3(BJ)": -1.2, "CCSD(T)": -1.16}, {"member": "e⁻ + AsClBr2 → AsClBr⁻ + Br", "note": "The methods disagree on the spin of AsClBr⁻: the triplet is lower in PBE0-D3(BJ) and r²SCAN-D4, by up to 0.08 eV. The relaxed AsClBr⁻ is taken as the singlet in every method.", "ωB97M-V": 0.62, "PBE0-D3(BJ)": 0.86, "r²SCAN-D4": 0.93, "B2GP-PLYP-D3(BJ)": 0.77, "CCSD(T)": 0.63}, {"member": "e⁻ + SbClBr2 → SbClBr⁻ + Br", "note": "The methods disagree on the spin of SbClBr⁻: the singlet is lower in ωB97M-V, by up to 0.05 eV. The relaxed SbClBr⁻ is taken as the triplet in every method.", "ωB97M-V": 0.78, "PBE0-D3(BJ)": 0.89, "r²SCAN-D4": 0.91, "B2GP-PLYP-D3(BJ)": 0.88, "CCSD(T)": 0.83}], "agreement": {"margin": 0.05, "all methods": {"on_each_member's_sign": {"agree": 20, "disagree": 0, "too_close_to_tell": 1}, "on_each_pair's_order": {"agree": 192, "disagree": 7, "too_close_to_tell": 11}}, "PBE0-D3(BJ) against ωB97M-V": {"on_each_member's_sign": {"agree": 20, "disagree": 0, "too_close_to_tell": 1}, "on_each_pair's_order": {"agree": 200, "disagree": 1, "too_close_to_tell": 9}, "mean_difference": 0.234, "mean_absolute_difference_as_percent_of_the_mean_size": 17.4, "mean_absolute_difference_in_changes_between_members_as_percent_of_their_mean_size": 9.9}, "r²SCAN-D4 against ωB97M-V": {"on_each_member's_sign": {"agree": 20, "disagree": 0, "too_close_to_tell": 1}, "on_each_pair's_order": {"agree": 196, "disagree": 2, "too_close_to_tell": 12}, "mean_difference": 0.364, "mean_absolute_difference_as_percent_of_the_mean_size": 27.6, "mean_absolute_difference_in_changes_between_members_as_percent_of_their_mean_size": 17.4}, "B2GP-PLYP-D3(BJ) against ωB97M-V": {"on_each_member's_sign": {"agree": 21, "disagree": 0}, "on_each_pair's_order": {"agree": 201, "disagree": 1, "too_close_to_tell": 8}, "mean_difference": 0.178, "mean_absolute_difference_as_percent_of_the_mean_size": 13.3, "mean_absolute_difference_in_changes_between_members_as_percent_of_their_mean_size": 7.7}, "CCSD(T) against ωB97M-V": {"on_each_member's_sign": {"agree": 21, "disagree": 0}, "on_each_pair's_order": {"agree": 200, "disagree": 0, "too_close_to_tell": 10}, "mean_difference": 0.0852, "mean_absolute_difference_as_percent_of_the_mean_size": 7.8, "mean_absolute_difference_in_changes_between_members_as_percent_of_their_mean_size": 7.8}}}]}